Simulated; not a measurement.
{"property": "hyperfine couplings of a paramagnetic defect, as ESR and ENDOR would see them", "host": "3C-SiC", "formula": "SiC", "defect": "B on a site of C next to B on a site of Si", "symbol": "B_C–B_Si", "charge": -1, "spin_S": "1/2", "method": "Every coupling is calculated by DFT, and not measured, in the plane-wave PAW program VASP 6.6.1 (a patched build), with the tensors as in Szász, Hornos, Marsman and Gali (Phys. Rev. B 88, 075202). Each is under its method's name: the screened hybrid HSE06; DD-PBE0, an unscreened hybrid with a share of 1/ε∞ = 0.153 of exact exchange (with ε∞ from r²SCAN in our DFT code); the meta-GGA r²SCAN; or the GGA PBEsol. With less exact exchange a trapped carrier tends to spread further. The cell has 216 sites, on r²SCAN's lattice from our DFT code, with the Γ point alone, a cutoff of 400 eV and the PAW files B, C and Si_GW. The starting structure and the spin came from an earlier search over sites, shapes and spins, in r²SCAN and HSE06 in our DFT code. HSE06 relaxed it at that spin, aiming at forces under 0.05 eV/Å. Each method was then made self-consistent at that one structure and spin, from HSE06's orbitals. The contact term includes VASP's perturbative term for the core's polarisation at B and C, which VASP finds with a GGA's potential in every method. It leaves out the frozen core's polarisation at Si. The calculation is scalar-relativistic, with no spin–orbit coupling, and so has no g shift and no orbital term. It has no vibrations either. Nuclear spins, moments and abundances are from EasySpin's table, after Stone (IAEA INDC(NDS)-0658 and 0650).", "lab_check": "For nuclei other than transition-metal guests' own, the method passed its check against 73 measured couplings of 45 centres: HSE06's median error in a coupling's size was 7%, with 65 within 30%. DD-PBE0's was 7%, r²SCAN's 10% and PBEsol's 19%. HSE06's median error in 16 measured quadrupole couplings' sizes was 8%, and 58 of 71 centres had the point group of their source's model. Signs weren't checked, and many of the measured values were read from abstracts or from others' tables. Another 8 measured centres have no finished calculation.", "known_error": "In tests in HSE06 on a few centres, the largest coupling of the atom with the most spin changed by up to 7% in a cell twice as large (5 centres, in SiC, AlN, Si₃N₄ and HfO₂), by up to 3% with a higher cutoff and finer grids (9 centres), and by under 1% when relaxed further (10). In the first two of those tests, weaker couplings changed by up to 11% and 6%. All of those were at the Γ point. For five more centres in smaller cells of InGaZnO₄, In₂O₃ and ZnO, three of them at a mean-value point, the higher cutoff and finer grids changed none by over 4%. In narrower gaps the spin reaches further, and the errors are larger: for Se⁺ in Si, in PBEsol, 512 sites on a mesh changed the nearest Si's coupling by about 20%, and a weaker one by over a factor of two. Each PAW file was tested on a few small radicals or free ions, against all-electron X2C in PySCF in the same functional, with the coupling's operator by our own code. Each isotope below has VASP's error in a for the worst test with s-like spin, and for the worst with pure p or d spin, whose a comes from polarisation alone, where there was such a test. Those errors are percentages of the all-electron HSE06 value, and a positive one lies on the side away from zero. With p or d spin, much of r²SCAN's and PBEsol's difference from HSE06 in a is this error in the core's treatment, so b and the atoms' spins compare the functionals more fairly. The field gradients weren't tested in that way. Quadrupole couplings of B, Zn, Ga, Ge and In may be somewhat off. Searching 61 defects again, with three times the random moves, found a lower state at 7 of their 183 stable charges (4%).", "definitions": "Couplings are for H = S·A·I, with the state's whole spin S, and include the sign of the isotope's magnetic moment. The isotropic part a is the contact term. The axial part b is half of the dipolar principal value of largest size, so an axial tensor has a + 2b along its axis and a − b across it. At g = 2, 28.0 MHz splits a line by 1 mT. Vzz is the electric field gradient's principal value of largest size, and η is |Vxx − Vyy|/|Vzz|. In the methods other than HSE06, b and Vzz are from the principal values whose axes lie nearest to HSE06's. An atom's spin is the net spin, in electrons, of all the space that is nearer to it than to any other atom, so a vacancy's is shared among its neighbours. The parts by angular momentum are those within its PAW sphere, which misses much of a diffuse orbital and can take in some of a neighbour's. Places are in Å from the defect's middle. They and the axes are in the Cartesian frame of the primitive cell below. A small v is a vacancy.", "notes": ["No mesh was run in this host to show the one k-point's error. In most centres in 4H-SiC a mesh moves some shell's coupling by over a tenth in PBEsol, so some here are probably as rough."], "structure_in_HSE06": {"in_words": "One B lies on a 4-fold site of C, with 3 Si at 1.93 Å and 1 B at 2.06 Å. One B lies on a 4-fold site of Si, with 3 C at 1.70 Å and 1 B at 2.06 Å. Those two atoms are 2.06 Å apart.", "atoms_as_element_x_y_z_spin": ["B 0.59 0.59 0.59 0.38", "B -0.59 -0.59 -0.59 0.22", "C -1.48 -1.48 0.55 0.04", "C 0.55 -1.48 -1.48 0.04", "C -1.48 0.55 -1.48 0.04", "Si 1.72 1.72 -0.49 0.01", "Si -0.50 1.72 1.72 0.01", "Si 1.72 -0.50 1.72 0.01"]}, "spin_on_all_atoms_by_element": {"HSE06": {"B": 0.6, "C": 0.28, "Si": 0.12}, "DD-PBE0": {"B": 0.58, "C": 0.3, "Si": 0.12}, "r²SCAN": {"B": 0.59, "C": 0.3, "Si": 0.11}, "PBEsol": {"B": 0.51, "C": 0.35, "Si": 0.14}}, "isotopes": {"¹¹B": {"I": "3/2", "γ/2π_MHz/T": 13.663, "Q_barn": 0.04059, "natural_abundance_percent": 80.1, "tests_on_radicals": {"with s-like spin": {"all_electron_a_in_HSE06_MHz": 375, "VASP's_error_percent": {"HSE06": 1, "r²SCAN": 2, "PBEsol": 4}}, "with pure p spin": {"all_electron_a_in_HSE06_MHz": -22.0, "VASP's_error_percent": {"HSE06": 99, "r²SCAN": -81, "PBEsol": 5}}, "VASP's_error_in_b_in_HSE06_percent": 2}}, "²⁹Si": {"I": "1/2", "γ/2π_MHz/T": -8.465, "natural_abundance_percent": 4.6832, "tests_on_radicals": {"with s-like spin": {"all_electron_a_in_HSE06_MHz": -416, "VASP's_error_percent": {"HSE06": 1, "r²SCAN": -5, "PBEsol": 2}}, "with pure p spin": {"all_electron_a_in_HSE06_MHz": -145, "VASP's_error_percent": {"HSE06": 3, "r²SCAN": -15, "PBEsol": 8}}, "VASP's_error_in_b_in_HSE06_percent": -1}}, "¹³C": {"I": "1/2", "γ/2π_MHz/T": 10.708, "natural_abundance_percent": 1.07, "tests_on_radicals": {"with s-like spin": {"all_electron_a_in_HSE06_MHz": 288, "VASP's_error_percent": {"HSE06": 1, "r²SCAN": 9, "PBEsol": 5}}, "with pure p spin": {"all_electron_a_in_HSE06_MHz": 83.2, "VASP's_error_percent": {"HSE06": 5, "r²SCAN": 40, "PBEsol": 19}}, "VASP's_error_in_b_in_HSE06_percent": 3}}}, "about_the_shells": "No symmetry was imposed on the runs. The approximate point group has those of the crystal's operations that keep the nearby atoms within 0.07 Å (0.2 Å in a flexible network, if its bonds match), and the main spins and their couplings within 15%, in HSE06 or on a mesh if one was run. Spins and tensors are averaged over it, since the supercell and its k-point often have less symmetry than the defect. Where they split like nuclei by more than that, the group found is too low. A shell is the nuclei of one element that lie about as far from the defect's middle and whose principal values match within about 5% of the largest, by symmetry or by chance. Its values are their mean, and its place, neighbours and axis are those of one of them. Only the defect's own atoms, those with the most spin and the most strongly coupled are given, and none that lies nearly as close to the defect's image in the next cell. The values are for one frozen structure, whose spin can be gathered on fewer atoms than ESR finds. A real centre that hops or tunnels between like distortions shows their average, and one on another of the host's sites may differ.", "approximate_point_group": "C3v", "shells": [{"nucleus": "¹¹B", "count": 1, "role": "the defect's own and the one with the most spin in HSE06", "place_Å": "0.59 0.59 0.59", "neighbours": "3 Si at 1.93 Å and 1 B at 2.06 Å", "spin_on_each_atom": {"HSE06": 0.378, "DD-PBE0": 0.364, "r²SCAN": 0.373, "PBEsol": 0.322}, "spin_in_its_sphere_in_HSE06": {"s": 0.019, "p": 0.2}, "isotropic_a_MHz": {"DD-PBE0": 50.7, "r²SCAN": 74.2}, "core's_part_of_a_in_HSE06_MHz": -30.6, "axial_b_MHz": {"HSE06": 25.2, "DD-PBE0": 24.5, "r²SCAN": 25.7, "PBEsol": 21.3}, "principal_values_in_HSE06_MHz": [104, 28.4, 28.4], "axis_of_b_in_HSE06": "0.58 0.58 0.58", "quadrupole_coupling_eQVzz/h_MHz": {"HSE06": 2.57, "DD-PBE0": 2.51, "r²SCAN": 2.52, "PBEsol": 2.3}, "η_in_HSE06": 0.0}, {"nucleus": "¹¹B", "count": 1, "role": "the defect's own", "place_Å": "-0.59 -0.59 -0.59", "from_the_nearest_atom_with_the_most_spin_Å": 2.06, "neighbours": "3 C at 1.70 Å", "spin_on_each_atom": {"HSE06": 0.222, "DD-PBE0": 0.213, "r²SCAN": 0.212, "PBEsol": 0.186}, "spin_in_its_sphere_in_HSE06": {"s": 0.008, "p": 0.121}, "isotropic_a_MHz": {"DD-PBE0": 11.0, "r²SCAN": 23.6}, "core's_part_of_a_in_HSE06_MHz": -20.8, "axial_b_MHz": {"HSE06": 17.6, "DD-PBE0": 17.0, "r²SCAN": 17.9, "PBEsol": 14.6}, "principal_values_in_HSE06_MHz": [46.6, -6.27, -6.27], "axis_of_b_in_HSE06": "0.58 0.58 0.58", "quadrupole_coupling_eQVzz/h_MHz": {"HSE06": 1.93, "DD-PBE0": 1.85, "r²SCAN": 1.86, "PBEsol": 1.62}, "η_in_HSE06": 0.0}, {"nucleus": "²⁹Si", "count": 3, "place_Å": "-2.61 -0.46 -2.61", "from_the_nearest_atom_with_the_most_spin_Å": 4.66, "neighbours": "4 C at 1.89 to 1.90 Å", "spin_on_each_atom": {"HSE06": 0.019, "DD-PBE0": 0.02, "r²SCAN": 0.02, "PBEsol": 0.02}, "spin_in_its_sphere_in_HSE06": {"s": 0.003, "p": 0.009, "d": 0.003}, "isotropic_a_MHz": {"DD-PBE0": -26.1, "r²SCAN": -28.3}, "axial_b_MHz": {"HSE06": -3.71, "DD-PBE0": -3.75, "r²SCAN": -3.73, "PBEsol": -3.69}, "principal_values_in_HSE06_MHz": [-33.9, -23.0, -22.5], "axis_of_b_in_HSE06": "0.52 0.67 0.52"}, {"nucleus": "¹³C", "count": 3, "place_Å": "-1.48 -1.48 0.55", "from_the_nearest_atom_with_the_most_spin_Å": 2.93, "neighbours": "1 B at 1.70 Å and 3 Si at 1.89 to 1.90 Å", "spin_on_each_atom": {"HSE06": 0.044, "DD-PBE0": 0.045, "r²SCAN": 0.044, "PBEsol": 0.048}, "spin_in_its_sphere_in_HSE06": {"s": 0.003, "p": 0.022}, "isotropic_a_MHz": {"DD-PBE0": 12.2, "r²SCAN": 18.9}, "core's_part_of_a_in_HSE06_MHz": -4.39, "axial_b_MHz": {"HSE06": 4.74, "DD-PBE0": 4.86, "r²SCAN": 4.91, "PBEsol": 5.01}, "principal_values_in_HSE06_MHz": [22.9, 8.99, 8.29], "axis_of_b_in_HSE06": "0.69 0.69 0.19"}, {"nucleus": "¹³C", "count": 3, "place_Å": "2.82 0.63 2.82", "from_the_nearest_atom_with_the_most_spin_Å": 3.15, "neighbours": "4 Si at 1.88 to 1.92 Å", "spin_on_each_atom": {"HSE06": 0.028, "DD-PBE0": 0.029, "r²SCAN": 0.03, "PBEsol": 0.031}, "spin_in_its_sphere_in_HSE06": {"s": 0.002, "p": 0.016}, "isotropic_a_MHz": {"DD-PBE0": 11.1, "r²SCAN": 14.0}, "core's_part_of_a_in_HSE06_MHz": -3.12, "axial_b_MHz": {"HSE06": 3.06, "DD-PBE0": 3.15, "r²SCAN": 3.31, "PBEsol": 3.32}, "principal_values_in_HSE06_MHz": [17.9, 8.8, 8.71], "axis_of_b_in_HSE06": "0.67 0.34 0.67"}, {"nucleus": "²⁹Si", "count": 3, "place_Å": "-0.50 1.72 1.72", "from_the_nearest_atom_with_the_most_spin_Å": 1.93, "neighbours": "3 C at 1.89 to 1.92 Å and 1 B at 1.93 Å", "spin_on_each_atom": {"HSE06": 0.013, "DD-PBE0": 0.013, "r²SCAN": 0.011, "PBEsol": 0.013}, "spin_in_its_sphere_in_HSE06": {"s": -0.001, "p": -0.001, "d": 0.006}, "isotropic_a_MHz": {"DD-PBE0": 10.5, "r²SCAN": 11.0}, "axial_b_MHz": {"HSE06": -1.52, "DD-PBE0": -1.42, "r²SCAN": -1.41, "PBEsol": -1.11}, "principal_values_in_HSE06_MHz": [13.9, 12.2, 8.48], "axis_of_b_in_HSE06": "0.86 -0.36 -0.36"}, {"nucleus": "¹³C", "count": 3, "place_Å": "-3.71 0.63 -3.71", "from_the_nearest_atom_with_the_most_spin_Å": 6.09, "neighbours": "4 Si at 1.88 to 1.90 Å", "spin_on_each_atom": {"HSE06": 0.011, "DD-PBE0": 0.011, "r²SCAN": 0.012, "PBEsol": 0.013}, "spin_in_its_sphere_in_HSE06": {"s": 0.001, "p": 0.006}, "isotropic_a_MHz": {"DD-PBE0": 6.02, "r²SCAN": 7.17}, "core's_part_of_a_in_HSE06_MHz": -1.16, "axial_b_MHz": {"HSE06": 1.21, "DD-PBE0": 1.26, "r²SCAN": 1.31, "PBEsol": 1.35}, "principal_values_in_HSE06_MHz": [8.51, 4.88, 4.84], "axis_of_b_in_HSE06": "0.69 -0.21 0.69"}, {"nucleus": "²⁹Si", "count": 3, "place_Å": "-0.46 3.90 3.90", "from_the_nearest_atom_with_the_most_spin_Å": 4.79, "neighbours": "4 C at 1.88 to 1.89 Å", "spin_on_each_atom": {"HSE06": 0.003, "DD-PBE0": 0.003, "r²SCAN": 0.003, "PBEsol": 0.003}, "spin_in_its_sphere_in_HSE06": {"p": 0.001, "d": 0.001}, "isotropic_a_MHz": {"DD-PBE0": -1.26, "r²SCAN": -1.66, "PBEsol": -1.0}, "axial_b_MHz": {"HSE06": -0.57, "DD-PBE0": -0.58, "r²SCAN": -0.62, "PBEsol": -0.58}, "principal_values_in_HSE06_MHz": [-2.44, -0.78, -0.67], "axis_of_b_in_HSE06": "0.63 -0.55 -0.55"}], "agreement_between_methods": {"about": "Each is against HSE06. The overlap is 1 − Σ|s − s′|/Σ(|s| + |s′|) over all atoms, and is 1 where their spins are the same. The counts and the mean are over the shells above that have a principal value of 5 MHz or more in HSE06, and the mean is of the changes' sizes, in the principal value whose axis lies nearest to that of HSE06's largest.", "DD-PBE0": {"overlap_of_the_atoms'_spins": 0.98, "shells_with_the_same_sign_of_a": "7 of 7", "same_strongest_shell": true, "mean_change_in_the_largest_principal_value_percent": 4}, "r²SCAN": {"overlap_of_the_atoms'_spins": 0.98, "shells_with_the_same_sign_of_a": "7 of 7", "same_strongest_shell": true, "mean_change_in_the_largest_principal_value_percent": 16}, "PBEsol": {"overlap_of_the_atoms'_spins": 0.91, "shells_with_the_same_sign_of_a": "7 of 7", "same_strongest_shell": true, "mean_change_in_the_largest_principal_value_percent": 14}}, "host_crystal": {"space_group": "F-43m", "primitive_cell_Å": ["2.1783 -2.1783 0.0000", "-2.1783 0.0000 -2.1783", "2.1783 2.1783 0.0000"], "supercell_matrix": [[-3, 0, 3], [-3, 0, -3], [-3, -6, -3]], "nearest_image_Å": 13.1}, "run_times": ["a rough start in PBEsol or PBEsol+U, an HSE06 relaxation, and the couplings in HSE06 and then in the three other methods, in VASP (216 atoms): 5,211 s on 16 vCPUs (AMD EPYC)."]}